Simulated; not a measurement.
{"formula": "Mn3Cr3Te8", "space_group": "R-3m", "property": "magnetic ground state among collinear orders", "method": {"name": "r²SCAN+rVV10", "program": "dft", "known_error": "On metals of V to Ni other than oxides and halides in our tests, it told rightly whether a magnet has a net moment or is an antiferromagnet in 82 of 96, made strong magnets' net moments 14% too large on average, and gave moments to 13 of 22 that have no magnetic order. Its competing phases and elements may have used any of our builds. Put on one zero, their energies agreed within 0.13 meV per atom in nine of ten, but about one magnetic run in fifty ended in another state."}, "notes": ["The moments are spins alone, and a site's is that within a sphere whose radius is about 0.4 of its atom's shortest bond.", "A label such as Mn1 counts that element's sites, in the structure's order.", "The values with spin–orbit coupling rest on a further run, with no atom moved and the spins started along c. All the others leave it out.", "The polarisation is averaged over about 0.1 eV.", "r²SCAN+rVV10 can give a metal moments that are too large, or that the real one lacks, and can choose the wrong order."], "caution": "Some of these results are doubtful; see the notes after them.", "structure": {"cell": {"a": 8.135, "c": 19.917}, "sites": [["Mn", "3a", 0, 0, 0], ["Mn", "6c", 0, 0, 0.3753], ["Cr", "9d", 0.5, 0, 0.5], ["Te", "6c", 0, 0, 0.2399], ["Te", "18h", 0.1546, 0.8454, 0.088]], "relaxed_in": "r²SCAN+rVV10", "starting_structure": "a calculated one from the Alexandria database"}, "values": {"magnetic_order": "ferromagnetic", "kind_of_order_is_decided_in_this_method": true, "net_moment_μB_per_formula_unit": 23.0, "magnetisation_T": 0.7, "site_moments_μB": {"Mn1": 4.21, "Mn2": 4.28, "Cr": 3.29, "Te1": -0.14, "Te2": -0.12}, "spin_polarisation_at_fermi_level_percent": 100, "whole_band_gap_of_the_insulating_spin_eV": 1.62, "with_spin_orbit": {"sizes_of_spin_moments_μB": {"Mn": 4.26, "Cr": 3.3}, "net_spin_moment_μB_per_formula_unit": 23.04}, "without_it_on_the_same_k_points": {"sizes_of_spin_moments_μB": {"Mn": 4.25, "Cr": 3.29}, "net_spin_moment_μB_per_formula_unit": 23.0}, "list_of_orders": [{"order": "parallel spins", "energy_meV_per_magnetic_atom": 0}, {"order": "spins opposed in none of the Cr–Mn1 pairs at 4.07 Å and half of the Cr–Mn2 pairs at 4.77 Å", "energy_meV_per_magnetic_atom": 23}, {"order": "spins opposed in half of the Cr–Mn1 pairs at 4.07 Å and 1/3 of the Cr–Mn2 pairs at 4.77 Å", "energy_meV_per_magnetic_atom": 24}, {"order": "spins opposed in all of the Cr–Mn1 pairs at 4.07 Å and none of the Cr–Mn2 pairs at 4.77 Å", "energy_meV_per_magnetic_atom": 24}, {"order": "Cr opposed to Mn (spins opposed in all of the Cr–Mn1 pairs at 4.07 Å and all of the Cr–Mn2 pairs at 4.77 Å)", "energy_meV_per_magnetic_atom": 77}]}, "ground_state": {"method": "r²SCAN+rVV10", "program": "dft", "energy_above_hull_meV_per_atom": 15}, "notes_on_the_results": {"notes": ["By their coarse meshes of k-points, the list's energies can be several meV off.", "This is the lowest state found from ten collinear starts. The list's distances and energies, per Mn or Cr atom, are from rougher runs with fewer k-points, on the structure relaxed from parallel spins. With the two compared states relaxed and with the full k-points, the best other state (spins opposed in half of the Cr–Mn1 pairs at 4.07 Å and 1/3 of Cr–Mn2 at 4.77 Å) lies 21 meV per Mn or Cr atom higher. The list leaves out further states, from +45 up.", "The Mn ions lie on a symmetry axis and, by a rough count from the net moment, may have their d level partly filled, and no run started from a Jahn–Teller distortion that alternates from ion to ion. So r²SCAN+rVV10 could have missed a gap that needs such a distortion, or an order of the orbitals or charges.", "It is a half-metal, with its gap in the minority spin."]}}